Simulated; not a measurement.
{"material": "amorphous Ga₂₃Se₇₀Te₇", "nominal_atomic_percent": {"Ga": 23.0, "Se": 70.0, "Te": 7.0}, "how_its_cells_were_made": "A learned potential (a NEP) cooled 6 melts of about 100 atoms (starting temperature 1200 K) at 0.7 K/ps, under 0.3 GPa, and another, PET-MAD, annealed them. VASP, in r²SCAN+rVV10 without spin, then relaxed each glass's atoms and volume at 0 K. The melts were cooled under a load, which was chosen to bring six trial glasses near their measured densities. So fast a quench leaves more disorder than a real glass has, and the composition may really crystallise or unmix.", "cell": "Number 5 of 6. One cell's values scatter about the glass's.", "atoms_in_the_cell": {"Ga": 22, "Se": 68, "Te": 7}, "structure": {"method": "A learned potential's quench, last relaxed in r²SCAN+rVV10 by our DFT code.", "cubic_cell_side_angstrom": 14.263, "positions_angstrom": {"Ga": [[12.23, 14.19, 11.39], [11.05, 6.18, 4.42], [1.86, 13.57, 11.63], [3.38, 7.37, 10.55], [9.6, 1.68, 9.85], [9.38, 8.2, 7.4], [6.2, 8.69, 11.52], [12.97, 0.39, 0.86], [6.72, 6.37, 9.51], [12.33, 9.79, 5.68], [9.45, 11.64, 6.49], [5.85, 13.33, 1.4], [12.45, 8.11, 14.1], [5.45, 12.03, 12.82], [2.57, 9.88, 12.02], [9.38, 4.33, 7.47], [13.62, 4.77, 13.97], [13.42, 11.28, 13.21], [10.59, 2.52, 13.45], [11.91, 13.82, 7.75], [9.86, 7.91, 1.64], [2.4, 12.19, 0.7]], "Se": [[10.33, 8.65, 9.56], [1.97, 1.2, 10.2], [6.52, 14.08, 13.5], [13.37, 6.62, 10.89], [8.92, 13.58, 10.1], [6.6, 3.32, 4.67], [12.83, 10.64, 8.0], [0.34, 9.4, 5.09], [1.48, 8.76, 10.25], [4.68, 4.95, 7.02], [10.73, 0.45, 5.85], [13.96, 12.48, 11.16], [13.95, 12.63, 7.3], [13.62, 4.38, 11.58], [5.1, 0.51, 8.37], [11.9, 9.65, 12.43], [2.38, 6.63, 3.63], [4.16, 8.17, 12.79], [1.25, 10.27, 14.03], [7.21, 10.74, 11.91], [5.33, 12.07, 6.06], [9.55, 1.08, 0.77], [11.49, 4.83, 8.43], [7.66, 12.89, 3.01], [12.9, 1.61, 13.04], [0.99, 1.24, 5.73], [10.15, 13.22, 12.07], [4.26, 8.64, 5.95], [11.08, 11.55, 4.69], [0.25, 6.95, 0.02], [11.35, 4.48, 0.71], [2.9, 2.49, 5.32], [2.19, 0.02, 13.86], [1.32, 12.66, 2.83], [0.81, 1.11, 2.04], [6.02, 12.62, 8.24], [9.26, 3.19, 11.65], [11.89, 9.11, 2.01], [4.46, 0.54, 2.69], [8.07, 9.45, 1.02], [3.02, 5.0, 10.41], [9.02, 6.58, 3.33], [12.65, 12.35, 0.93], [12.05, 1.34, 9.43], [10.56, 3.91, 5.33], [3.62, 11.91, 11.15], [8.6, 13.87, 6.31], [7.6, 6.74, 11.64], [10.51, 6.47, 13.89], [3.38, 13.17, 3.98], [4.65, 11.26, 0.82], [5.23, 8.26, 9.2], [11.32, 1.34, 2.32], [2.77, 0.06, 8.33], [3.88, 8.41, 3.63], [10.7, 11.92, 8.72], [5.85, 5.44, 3.87], [2.4, 3.7, 13.31], [13.87, 1.98, 3.97], [7.88, 6.24, 7.32], [2.5, 4.41, 6.68], [1.1, 3.62, 1.08], [7.93, 9.87, 6.65], [11.5, 7.61, 6.34], [8.07, 2.54, 8.21], [3.43, 10.74, 6.51], [13.3, 5.65, 3.69], [6.26, 4.11, 0.02]], "Te": [[8.81, 2.9, 3.6], [5.22, 4.12, 9.5], [4.58, 5.05, 1.71], [9.35, 11.4, 1.93], [10.84, 6.29, 10.39], [4.56, 2.27, 13.63], [0.13, 7.86, 3.03]]}}, "density": {"method": "The volume that VASP's r²SCAN+rVV10 gave after the learned potential's quench.", "known_error": "It was about 4% under the measured density in 32 chalcogenide glasses and films.", "g_per_cm3": 4.46}, "thermal_conductivity": {"method": "Calculated by the harmonic theory of Allen and Feldman, in r²SCAN+rVV10 without spin, by our plane-wave PAW DFT code. That relaxed the cell's atoms again at its volume, to 0.003 eV/Å, and found its force constants by perturbation theory, at 420 eV and Γ. They were interpolated to 4×4×4 wavevectors. The long-ranged forces of the Born charges are left out in this cell, where the filled and empty levels at that k-point, which may be a defect's, lie within 0.5 eV, and the levels there are smeared by 0.05 eV. A mode's diffusivity sums its couplings to the others by the heat flux, and we gave that sum's delta function a Gaussian's standard deviation of 0.4 meV, which is four spacings of the lower half of the modes. The modes have Bose–Einstein statistics, and the structure is frozen at every temperature. Anharmonicity, the long free paths of sound waves, any electrons' heat and a film's interfaces are left out.", "known_error": "It usually reads low, and it failed its check on changes. For about 35 chalcogenide glasses and films at room temperature, it gave a median of about 0.75 of the measured value, and 0.6 to 1.15 for eight in ten. Most bulk selenides read about 0.7, as did Ge₂Sb₂Te₅, the best-measured film, while one laboratory's films and two Te-rich glasses mostly read high. It followed the changes among bulk Ge–Ga–Se glasses, but among like tellurides it did worse than assuming none. Other temperatures are unchecked, and many such glasses soften or crystallise below 600 K.", "at_300_k_w_per_m_k": 0.143, "along_x_y_and_z_at_300_k_w_per_m_k": [0.119, 0.161, 0.15], "by_temperature_w_per_m_k": {"100 K": 0.129, "150 K": 0.137, "200 K": 0.14, "250 K": 0.142, "300 K": 0.143, "400 K": 0.144, "500 K": 0.145, "600 K": 0.145}}, "run_times": ["r²SCAN+rVV10 relaxation, perturbation theory and Allen–Feldman sums in our DFT code (97 atoms): 3,061 s on 16 vCPUs (AMD EPYC)."]}